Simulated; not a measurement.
{"property": "core-level binding energies and their shifts (XPS)", "surface": "bare β-Si₃N₄(0001)", "species": "Sn(NMe2)4 (tetrakis(dimethylamido)tin), adsorbed whole. 2 of its N are each bonded to 1 Si of the surface; its Sn is bonded to 1 N of the surface; 1 of its H is bonded to 1 Si of the surface.", "structure_from": "r²SCAN+rVV10 in our DFT code relaxed it, after a search with a learned potential. It's a structure in which the adsorbate stays whole, but not the lowest.", "series": ["Core levels after adsorption of the compounds M(NMe2)4 on bare β-Si₃N₄(0001), changing the central atom M", "Core levels after adsorption of Sn(NMe2)4 on β-Si₃N₄(0001), changing how the surface is ended"], "slab": "The slab was cut from the bulk crystal, with five atomic planes. Its lowest layers are held at the bulk's places, and their cut bonds are capped with H. Its top was annealed with the learned potential PET-MAD-S 1.6, and r²SCAN+rVV10 then chose among several forms. Here its cell has 45 Si, 64 N, 42 H, Sn and 8 C in all, on 1.50 nm², which makes 0.67 of the added species per nm². This is the cleaved face, whose threefold Si and twofold N atoms have states in the gap. The crystal's own narrow channels run straight through the slab, to its held back. The clean face is metastable, as a rearranged form of a slab of 123 atoms lies about 1.5 eV lower in r²SCAN+rVV10.", "definition": "A binding energy is the energy that takes one electron out of that atom's core shell, with the other electrons relaxed and the nuclei held, as in the main line of an X-ray photoelectron spectrum (XPS). It counts from the clean face's vacuum level, with the substrate's own lines held where they are on the clean face, as spectra are aligned in practice. A measured spectrum counts from the sample's Fermi level, and so lies several eV lower, so it's the distances between the lines here, the substrate's included, that compare with one. A shift is this line less the other, so that a positive one is a higher binding energy. Its initial-state part is the change in the depth of the shell's Kohn–Sham level without a hole, and its final-state part is the rest, which is negative where the hole is better screened. Satellites, multiplets and vibrations are left out.", "method": "Plane-wave PAW DFT in VASP 6.6.1, in r²SCAN, HSE06 and PBEsol, all on that one structure, with a cutoff of 450 eV, real-space projectors, Gaussian smearing of 0.05 eV, the Γ point, and the Coulomb kernel cut off across the vacuum. The PAW files are Si_GW, N_GW, H, Sn_d and C. Each energy is the difference of two self-consistent total energies, with and without the hole (ΔSCF). The hole is spherical and has no spin, and the rest of the core is frozen. The runs have no spin. The electron leaves the slab. Our own classical correction turns the thin slab, with a hole in every cell, into a thick solid with one hole. It treats the hole as a charge in a layered dielectric (after Komsa and Pasquarello, Phys. Rev. Lett. 110, 095505, 2013), whose permittivity is the slab's own answer to a field in r²SCAN. With a hole the bands' fillings are held, with few or no empty bands, so VASP's warnings of too few bands and of their order are expected. The energy is minimised until a step gains under 3 meV, or for at most 16 steps (twice, if those still gain over 30), in PBEsol from the ground state's orbitals, and then in each other functional from the last one's. That aims at the state which grows out of the ground state, though where the hole pulls an empty level down, electrons can drift into it. Charges are Bader's, from critic2, and count the hole's own. They're only a rough guide to a shift, since a hole makes its atom's basin swell, and the border between two atoms of one element moves easily. So a species' gain of Bader electrons overstates what the hole draws from the slab, most of all where its atom is bonded to the surface. A bond here is a distance within about 0.4 Å of the sum of two covalent radii.", "scale": "The calculation gives only differences, so each functional is made to match one measured line of each element, which no shift depends on: Sn 3d5/2 at 484.9 eV from the Fermi level in white tin (as given by the X-Ray Data Booklet), with HSE06 made to match r²SCAN on SnMe4 gas instead; N 1s at 405.52 eV in NH3 gas (as given by Jana and Herbert, 2023); C 1s at 290.84 eV in CH4 gas (as given by Wang and Chong, 2025); Si 2p3/2 at 107.1 eV in SiH4 gas (our estimate from the 107.3 eV that Ozaki et al., 2016 give for Si 2p, which we take for the doublet's centre). ", "known_errors": "Our lab check was on OH, water and small molecules on oxides, half of them on TiO₂. r²SCAN missed 14 measured shifts between two lines of one element in one sample by 0.30 eV on average, or 11% of their mean size (HSE06 by 0.31 eV and PBEsol by 0.29 eV), and by 1.1 at most, and had the right sign in 14 of the 14 of 0.2 eV or more. It missed 4 distances between lines of unlike elements by 0.34 eV on average, or 0.16% (HSE06 by 0.26 eV and PBEsol by 0.53 eV), and by 0.5 at most. That met our own marks. It had no case like this one, with such a species on this sort of substrate, so these values' errors may be larger. The scale of Sn is set in a metallic crystal, and carries over to other materials less well. On such scales r²SCAN's binding energies of gases were off from measurements by -0.1 to +0.1 eV for Sn, -1.2 to -0.3 eV for Ti, -1.1 to -0.3 eV for Cr, +0.3 to +0.4 eV for Fe and +0.2 to +0.9 eV for Co (at most 0.3%), and no other element was tested. A distance between such a line and another element's has that error too, and shifts between like compounds should be surer. On the molecules by which we chose the PAW files, r²SCAN's shifts differed on average from those of all-electron PySCF, whose whole core relaxes, by 0.03 eV for Sn (1%; 5 molecules; 0.17 eV in the final-state part alone), 0.04 eV for N (1%; 8 molecules; 0.02 eV in the final-state part alone), 0.05 eV for C (1%; 10 molecules; 0.03 eV in the final-state part alone) and 0.18 eV for Si (7%; 6 molecules; 0.11 eV in the final-state part alone). In tests on a few insulators and semiconductors, a line moved by 0.03 eV on average and 0.16 at most with the holes twice as far apart, at the same coverage (21 holes, in PBEsol); by 0.03 eV on average and 0.10 at most with a thicker slab (9 holes, in PBEsol); by 0.01 eV on average and 0.08 at most with a finer k-mesh (15 holes, in PBEsol); by 0.03 eV on average and 0.13 at most with a cutoff of 600 eV and exact projectors (9 holes, in r²SCAN). Between our thin slabs of one compound, the distance of the substrate's own lines from each other varies by up to about 0.4 eV (0.7 in SrTiO₃). No shift of a surface species from a free molecule was checked against measurements, and such a one also has the error of the face's vacuum level. The lines are for this coverage, and include the field of the species in the other cells. In three PBEsol tests outside metals, a quarter of the coverage moved a line by 0.14 to 0.37 eV, or 14 to 27% of the species' change to the vacuum level. A line also depends on its structure: bonds 0.02 Å shorter moved one molecule's Hf 4f by 0.22 eV.", "substrate": {"about": "Its own lines are of a hole on one atom near the clean slab's middle, which is only 3 Å under its outermost atoms, moved by their initial-state shifts to the mean of that element's atoms there.", "binding_energy_eV": {"Si 2p3/2": {"r²SCAN": 106.81, "HSE06": 106.81, "PBEsol": 106.73}, "N 1s": {"r²SCAN": 402.64, "HSE06": 402.66, "PBEsol": 402.81}}, "standard_deviation_of_those_atoms'_levels_in_r²SCAN_eV": {"Si": 0.15, "N": 0.25}, "electronic_permittivity_in_the_slab's_middle_in_r²SCAN": 4.3, "change_of_the_vacuum_level_from_the_clean_face's_in_r²SCAN_eV": -1.62}, "lines": [{"line": "Sn 3d5/2", "atom": "Sn1", "which_is": "Sn in Sn(NMe2)4, bonded to 4 N, and to N of the surface", "atoms_like_it_with_itself": 1, "bond_lengths_ang": {"N": [2.04, 2.1, 2.22, 2.34], "surface N": [2.14]}, "height_over_the_clean_face's_outermost_heavy_atom_ang": 1.7, "doubt": "Its energy was slow to settle, probably as electrons drifted into a level that the hole pulls down. So every functional's value may include some or all of that transfer, and a measured line may be split, or lie higher. ", "binding_energy_eV": {"r²SCAN": 492.7, "HSE06": 492.86, "PBEsol": 492.45}, "shifts": [{"from": "free Sn(NMe2)4's Sn bonded to 4 N", "eV": {"r²SCAN": 1.22, "HSE06": 1.28, "PBEsol": 1.12}, "initial-state_part_in_r²SCAN_eV": 2.43, "final-state_part_in_r²SCAN_eV": -1.21}], "in_r²SCAN": {"bader_charge_without_and_with_the_hole_e": [2.13, 2.28], "species'_gain_of_bader_electrons_with_the_hole": 0.37, "correction_for_the_hole's_images_already_included_eV": 2.18}}, {"line": "N 1s", "atom": "N2", "which_is": "N in Sn(NMe2)4, bonded to 2 C and Sn, and to Si of the surface", "atoms_like_it_with_itself": 2, "bond_lengths_ang": {"C": [1.49, 1.5], "Sn": [2.34], "surface Si": [1.84]}, "height_over_the_clean_face's_outermost_heavy_atom_ang": 1.4, "binding_energy_eV": {"r²SCAN": 405.04, "HSE06": 405.09, "PBEsol": 405.16}, "shifts": [{"from": "the substrate's own line", "eV": {"r²SCAN": 2.4, "HSE06": 2.43, "PBEsol": 2.35}, "initial-state_part_in_r²SCAN_eV": 2.47, "final-state_part_in_r²SCAN_eV": -0.07}, {"from": "free Sn(NMe2)4's N bonded to 2 C and Sn", "eV": {"r²SCAN": 1.66, "HSE06": 1.65, "PBEsol": 1.62}, "initial-state_part_in_r²SCAN_eV": 2.89, "final-state_part_in_r²SCAN_eV": -1.23}], "in_r²SCAN": {"bader_charge_without_and_with_the_hole_e": [-1.47, -1.31], "species'_gain_of_bader_electrons_with_the_hole": 0.25, "range_of_the_like_atoms'_initial-state_shifts_from_this_one_eV": [0.0, 0.2], "correction_for_the_hole's_images_already_included_eV": 2.16}}, {"line": "C 1s", "atom": "C3", "which_is": "C in Sn(NMe2)4, bonded to 3 H and N", "atoms_like_it_with_itself": 1, "bond_lengths_ang": {"H": [1.08, 1.09, 1.09], "N": [1.5]}, "height_over_the_clean_face's_outermost_heavy_atom_ang": 1.7, "binding_energy_eV": {"r²SCAN": 290.55, "HSE06": 290.57, "PBEsol": 290.54}, "shifts": [{"from": "free Sn(NMe2)4's C bonded to 3 H and N", "eV": {"r²SCAN": -0.42, "HSE06": -0.42, "PBEsol": -0.41}, "initial-state_part_in_r²SCAN_eV": 0.84, "final-state_part_in_r²SCAN_eV": -1.26}], "in_r²SCAN": {"bader_charge_without_and_with_the_hole_e": [0.17, -0.81], "species'_gain_of_bader_electrons_with_the_hole": 0.19, "correction_for_the_hole's_images_already_included_eV": 2.17}}, {"line": "C 1s", "atom": "C4", "which_is": "C in Sn(NMe2)4, bonded to 3 H and N", "atoms_like_it_with_itself": 7, "bond_lengths_ang": {"H": [1.08, 1.09, 1.09], "N": [1.49]}, "height_over_the_clean_face's_outermost_heavy_atom_ang": 2.4, "binding_energy_eV": {"r²SCAN": 291.53, "HSE06": 291.55, "PBEsol": 291.47}, "shifts": [{"from": "free Sn(NMe2)4's C bonded to 3 H and N", "eV": {"r²SCAN": 0.56, "HSE06": 0.57, "PBEsol": 0.53}, "initial-state_part_in_r²SCAN_eV": 1.75, "final-state_part_in_r²SCAN_eV": -1.19}], "in_r²SCAN": {"bader_charge_without_and_with_the_hole_e": [0.32, -0.8], "species'_gain_of_bader_electrons_with_the_hole": 0.18, "range_of_the_like_atoms'_initial-state_shifts_from_this_one_eV": [-0.27, 0.76], "correction_for_the_hole's_images_already_included_eV": 2.24}}, {"line": "N 1s", "atom": "N5", "which_is": "N in Sn(NMe2)4, bonded to 2 C and Sn", "atoms_like_it_with_itself": 1, "bond_lengths_ang": {"C": [1.44, 1.44], "Sn": [2.04]}, "height_over_the_clean_face's_outermost_heavy_atom_ang": 3.4, "binding_energy_eV": {"r²SCAN": 403.99, "HSE06": 404.03, "PBEsol": 404.15}, "shifts": [{"from": "the substrate's own line", "eV": {"r²SCAN": 1.35, "HSE06": 1.37, "PBEsol": 1.34}, "initial-state_part_in_r²SCAN_eV": 1.01, "final-state_part_in_r²SCAN_eV": 0.34}, {"from": "free Sn(NMe2)4's N bonded to 2 C and Sn", "eV": {"r²SCAN": 0.61, "HSE06": 0.59, "PBEsol": 0.6}, "initial-state_part_in_r²SCAN_eV": 1.42, "final-state_part_in_r²SCAN_eV": -0.81}], "in_r²SCAN": {"bader_charge_without_and_with_the_hole_e": [-1.31, -1.2], "species'_gain_of_bader_electrons_with_the_hole": 0.21, "correction_for_the_hole's_images_already_included_eV": 2.38}}, {"line": "N 1s", "atom": "N6", "which_is": "N in Sn(NMe2)4, bonded to 2 C and Sn", "atoms_like_it_with_itself": 1, "bond_lengths_ang": {"C": [1.37, 1.46], "Sn": [2.1]}, "height_over_the_clean_face's_outermost_heavy_atom_ang": 2.5, "binding_energy_eV": {"r²SCAN": 404.58, "HSE06": 404.61, "PBEsol": 404.67}, "shifts": [{"from": "the substrate's own line", "eV": {"r²SCAN": 1.94, "HSE06": 1.95, "PBEsol": 1.85}, "initial-state_part_in_r²SCAN_eV": 2.09, "final-state_part_in_r²SCAN_eV": -0.15}, {"from": "free Sn(NMe2)4's N bonded to 2 C and Sn", "eV": {"r²SCAN": 1.2, "HSE06": 1.17, "PBEsol": 1.12}, "initial-state_part_in_r²SCAN_eV": 2.51, "final-state_part_in_r²SCAN_eV": -1.31}], "in_r²SCAN": {"bader_charge_without_and_with_the_hole_e": [-1.32, -1.22], "species'_gain_of_bader_electrons_with_the_hole": 0.28, "correction_for_the_hole's_images_already_included_eV": 2.22}}, {"line": "Si 2p3/2", "atom": "Si7", "which_is": "surface Si bonded to 3 N, and to N of the species", "atoms_like_it_with_itself": 1, "bond_lengths_ang": {"N": [1.63, 1.75, 1.79], "species N": [1.85]}, "height_over_the_clean_face's_outermost_heavy_atom_ang": -0.2, "binding_energy_eV": {"r²SCAN": 106.88, "HSE06": 106.91, "PBEsol": 106.8}, "shifts": [{"from": "the substrate's own line", "eV": {"r²SCAN": 0.07, "HSE06": 0.1, "PBEsol": 0.07}, "initial-state_part_in_r²SCAN_eV": 0.11, "final-state_part_in_r²SCAN_eV": -0.04}], "in_r²SCAN": {"bader_charge_without_and_with_the_hole_e": [3.04, 2.94], "correction_for_the_hole's_images_already_included_eV": 2.01}}, {"line": "Si 2p3/2", "atom": "Si8", "which_is": "surface Si bonded to 3 N, and to N of the species", "atoms_like_it_with_itself": 1, "bond_lengths_ang": {"N": [1.72, 1.72, 1.77], "species N": [1.84]}, "height_over_the_clean_face's_outermost_heavy_atom_ang": -0.2, "binding_energy_eV": {"r²SCAN": 107.54, "HSE06": 107.59, "PBEsol": 107.42}, "shifts": [{"from": "the substrate's own line", "eV": {"r²SCAN": 0.74, "HSE06": 0.78, "PBEsol": 0.69}, "initial-state_part_in_r²SCAN_eV": 0.82, "final-state_part_in_r²SCAN_eV": -0.08}], "in_r²SCAN": {"bader_charge_without_and_with_the_hole_e": [3.05, 2.91], "correction_for_the_hole's_images_already_included_eV": 2.02}}, {"line": "N 1s", "atom": "N9", "which_is": "surface N bonded to 2 Si, and to Sn of the species", "atoms_like_it_with_itself": 1, "bond_lengths_ang": {"Si": [1.72, 1.79], "species Sn": [2.14]}, "height_over_the_clean_face's_outermost_heavy_atom_ang": -0.1, "binding_energy_eV": {"r²SCAN": 402.87, "HSE06": 402.94, "PBEsol": 403.01}, "shifts": [{"from": "the substrate's own line", "eV": {"r²SCAN": 0.23, "HSE06": 0.28, "PBEsol": 0.2}, "initial-state_part_in_r²SCAN_eV": 0.71, "final-state_part_in_r²SCAN_eV": -0.48}], "in_r²SCAN": {"bader_charge_without_and_with_the_hole_e": [-2.06, -1.6], "correction_for_the_hole's_images_already_included_eV": 2.04}}, {"line": "Si 2p3/2", "atom": "Si10", "which_is": "surface Si bonded to 3 N and H", "atoms_like_it_with_itself": 1, "bond_lengths_ang": {"N": [1.61, 1.71, 1.78], "H": [1.66]}, "height_over_the_clean_face's_outermost_heavy_atom_ang": -0.4, "binding_energy_eV": {"r²SCAN": 106.64, "HSE06": 106.78, "PBEsol": 106.55}, "shifts": [{"from": "the substrate's own line", "eV": {"r²SCAN": -0.17, "HSE06": -0.04, "PBEsol": -0.18}, "initial-state_part_in_r²SCAN_eV": 0.17, "final-state_part_in_r²SCAN_eV": -0.34}], "in_r²SCAN": {"bader_charge_without_and_with_the_hole_e": [2.92, 2.6], "correction_for_the_hole's_images_already_included_eV": 2.02}}], "agreement_of_the_functionals": {"shifts_whose_sign_they_agree_on": 11, "shifts_whose_sign_they_disagree_on": 0, "other_shifts_within_0.1_eV_of_zero_in_one_or_more": 2, "their_mean_span": "0.07 eV, or 7% of the shifts' mean size"}, "clean_face's_top_atoms'_binding_energies_in_r²SCAN_eV": ["N bonded to 3 Si, 0.0 Å deep: 404.16", "Si bonded to 3 N, 0.5 Å deep: 107.24", "N bonded to 2 Si, 0.2 Å deep: 401.74", "Si bonded to 4 N, 1.6 Å deep: 106.64", "N bonded to 3 Si, 1.7 Å deep: 402.12", "N bonded to 3 Si, 1.7 Å deep: 402.98"], "structure": {"about": "In Å, with z along the outward normal. The atoms with lines are numbered, and the rest of the species and the slab's nearest atoms follow.", "cell_ang": [[13.158, 0.0, 0.0], [-6.579, 11.395, 0.0], [0.0, 0.0, 23.0]], "atoms": ["Sn1 0.00 0.00 0.00", "N2 2.24 0.60 -0.22", "C3 3.36 -0.35 0.07", "C4 2.52 1.74 0.71", "N5 -0.16 1.15 1.68", "N6 0.33 -1.88 0.87", "Si7 -2.53 -0.92 -1.90", "Si8 1.79 1.21 -1.90", "N9 0.07 1.17 -1.80", "Si10 1.41 -3.39 -2.05", "C 1.41 -2.02 1.84", "C -0.11 -3.07 0.35", "H 2.29 -2.50 1.41", "H 1.06 -2.62 2.69", "H 1.70 -1.04 2.22", "H -1.05 -3.05 -0.20", "H 0.04 -3.93 1.00", "H 0.57 -3.48 -0.62", "C -2.75 -1.22 0.77", "N -2.20 -0.23 -0.21", "C -2.73 1.08 0.23", "H -2.25 -1.08 1.73", "H -2.61 -2.23 0.42", "H -3.82 -1.03 0.89", "H -3.81 1.09 0.14", "H -2.45 1.22 1.27", "H -2.34 1.90 -0.38", "H 3.55 2.07 0.56", "H 1.85 2.58 0.56", "H 2.41 1.38 1.73", "H 4.27 0.04 -0.38", "H 3.14 -1.32 -0.36", "H 3.47 -0.41 1.15", "C -0.46 0.61 2.98", "C -0.35 2.58 1.63", "H -0.38 -0.48 3.00", "H -1.48 0.87 3.32", "H 0.23 1.00 3.75", "H -0.28 2.96 0.61", "H 0.40 3.10 2.25", "H -1.34 2.87 2.01", "N 2.24 -2.01 -1.96", "N -1.80 -2.37 -1.93", "N 0.37 -3.51 -3.40", "N 2.24 0.43 -3.36", "N -2.08 0.03 -3.30", "N 2.40 2.86 -1.80", "N 2.38 -4.84 -1.70", "Si -0.97 1.35 -3.24", "N -4.31 -1.01 -1.73", "N 4.83 1.44 -1.94", "N -4.36 1.83 -1.95", "Si -5.09 0.44 -2.20", "Si 1.32 -3.41 -4.84", "Si 4.07 2.83 -2.20", "Si 2.82 -1.23 -3.32", "Si 1.52 -6.26 -2.16", "Si -2.47 -0.80 -4.81", "Si 1.68 1.19 -4.82", "Si -1.36 -3.20 -3.31", "N -0.06 1.34 -4.77", "N -1.99 2.76 -3.24", "Si 4.04 -4.85 -2.16", "Si -5.13 -2.45 -2.17", "N -0.07 -6.23 -1.91"]}, "run_times": ["the ground state of a slab in VASP, in PBEsol and then r²SCAN and then HSE06, with its answer to a field (160 atoms): 2,149 s on 16 vCPUs (AMD EPYC).", "a core hole of a slab in VASP, in PBEsol and then r²SCAN and then HSE06, 10 runs (160 atoms): 791 to 1,602 s each on 16 vCPUs (AMD EPYC, Intel Xeon)."]}